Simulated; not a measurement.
{"step": "C2H6* → C2H5* + H*", "face": "NiAl(110)", "about": "Part of a network of reactions for the thermal atomic layer deposition of NiAl on itself. The slab was cut from the crystal at rev-vdW-DF2's lattice (a = 2.881 Å), and is 6.2 Å thick, with its lowest 50% of atoms held and Al and Ni outermost. In rev-vdW-DF2 it had the lowest surface energy of 8 endings of 5 low-index faces that aren't polar, each in its smallest cell, at chemical potentials midway between those of the film's equilibria with its two neighbouring solids. In rev-vdW-DF2's tests of this slab with Cl, CO and an adatom, a finer k-mesh than the energies' moved an energy of adsorption by up to 0.02 eV (1.2%), a wider cell (where the site was the same) by 0.01 eV (1.1%), and more held layers by 0.04 eV (2.9%), where the percentages are of those energies' mean size.", "method": "Plane-wave PAW DFT in our DFT code. rev-vdW-DF2 made the structures and vibrations, from starts that learned potentials proposed, and r²SCAN+rVV10, optB88-vdW and RPBE are single points on those structures. optB88-vdW is close kin to rev-vdW-DF2, so their agreement shows little, and RPBE has no dispersion, so it binds large fragments too weakly. A star marks what is adsorbed. Each fragment is alone in its cell on a clean face, where a film that grows is crowded and rough. Energies are electronic, with no zero-point energy unless they say so. The slab is Al32Ni32, with its lowest 32 atoms held, in a cell of 0.94 nm² by 25 Å, with a dipole correction. Its k-mesh is 2×2 shifted for structures and 3×3 for energies, which are extrapolated from a Gaussian smearing of 0.2 eV. Each energy had a search for lower electronic states. rev-vdW-DF2's also tested for a magnet, and the other methods have spin only where it found one. Wavenumbers are with the slab held still, so by the reduced mass the stretch of a bond to one of its atoms is too low, by up to about half where that atom is much the lighter. Reactants and products are each at their lowest found, and apart, from runs that aren't among those timed here. Free molecules and solids were relaxed in rev-vdW-DF2 too, in cells and meshes of their own, and each method has one cutoff for them and the slab. Atoms count as bonded within 1.22 times the sum of their covalent radii plus 0.1 Å, and hollows of different stacking aren't told apart.", "search": "The learned potential PET-MAD began 18 scans and 40 guesses with the bonds half made, and refined the lowest, which it also tried at 24 other places. Another learned potential climbed from 32 copies of the lowest tops. DFT tried 4 of the lowest paths, and a lower one may exist. Moves between sites and conformers are taken to be faster than the step. One calculator jumped between all these structures, which is the likely cause of any warning on its trajectory's energy.", "known_errors": ["Against 15 barriers of small molecules on Ru, Rh, Ir and NiAl, derived from measurements (three are those of functionals that match molecular beams, one of them RPBE), the mean absolute error was 0.41 eV (46% of the mean size) in rev-vdW-DF2, 0.50 (55%) in r²SCAN+rVV10, 0.35 (39%) in optB88-vdW and 0.16 (18%) in RPBE. On average rev-vdW-DF2 put the 7 from the gas 0.56 eV (77%) too low, the 5 splittings on the surface 0.29 eV (31%) too low and the 3 recombinations 0.28 eV (22%) too high. In rev-vdW-DF2, 29 differences between them of over 0.2 eV (0.87 on average) were 58% off, and 86% had the right sign. So rev-vdW-DF2 missed our pass mark (0.2 eV and 25%, with differences under 50% off and 85% right in sign). RPBE met it. Trends between faces are barely tested. No measured case had a halogen, a precursor or a large ligand, or was on Mo or a silicide.", "A random 162 steps were searched again on PET-MAD alone, about three times as hard and from another seed. In rev-vdW-DF2 its top was over 0.1 eV lower (about 14% of a typical barrier) in 24, and that much higher in 11. Only 10 of the lower ones were converged saddles that lead to the products, and those were at most 0.5 eV lower.", "As a test of the program alone, VASP made r²SCAN+rVV10 single points on the same structures for 1099 steps of smaller fragments without spin. Its barriers differed from our DFT code's by a mean 0.004 eV (0.6% of their mean size), and by at most 0.03."], "outcome": "The top is a saddle that was converged on DFT's forces, with a negative curvature along its mode. DFT relaxations from its two sides gave the structures before and after it. Those could stop at 0.05 eV/Å, so either may be a shelf and no true minimum.", "top_above_the_reactants_eV": {"rev-vdW-DF2": 1.31, "r²SCAN+rVV10": 1.24, "optB88-vdW": 1.42, "RPBE": 1.66, "range": "0.42 eV, 30% of their mean size (0.18 eV without RPBE)"}, "top_above_the_free_molecule_eV": {"rev-vdW-DF2": 1.11, "r²SCAN+rVV10": 1.03, "optB88-vdW": 1.17, "RPBE": 1.76, "range": "0.73 eV, 58% of their mean size (0.14 eV without RPBE)", "signs": "agree"}, "reaction_energy_eV": {"rev-vdW-DF2": 0.67, "r²SCAN+rVV10": 0.62, "optB88-vdW": 0.7, "RPBE": 0.99, "range": "0.37 eV, 50% of their mean size (0.08 eV without RPBE)", "signs": "agree"}, "rates": {"about": "By transition-state theory, at kT/h over the highest in free energy of the top and the two sides, with no tunnelling, diffusion or count of equivalent paths. Where two fragments meet, a constant is per site, and is to be multiplied by both coverages. The adsorbate's atoms vibrate harmonically on a rigid slab, with imaginary modes and those under 50 cm⁻¹ raised to that, which understates the entropy of what is loosely bound.", "°C": [200, 300, 400], "forward": {"rev-vdW-DF2_zero_point_change_to_the_top_eV": -0.16, "rev-vdW-DF2_prefactor_over_the_top_at_300_°C_per_s": "1.7e+11", "log10_rate_constant_per_s": {"rev-vdW-DF2": [-1.1, 1.1, 2.6], "r²SCAN+rVV10": [-0.4, 1.7, 3.1], "optB88-vdW": [-2.3, 0.1, 1.8], "RPBE": [-4.7, -1.9, 0.0], "range": [4.3, 3.6, 3.1], "range_without_RPBE": [1.9, 1.6, 1.3]}}, "backward": {"rev-vdW-DF2_zero_point_change_to_the_top_eV": -0.01, "rev-vdW-DF2_prefactor_over_the_top_at_300_°C_per_s": "7.1e+12", "log10_rate_constant_per_s": {"rev-vdW-DF2": [6.1, 7.3, 8.2], "r²SCAN+rVV10": [6.3, 7.5, 8.3], "optB88-vdW": [5.2, 6.6, 7.5], "RPBE": [5.8, 7.1, 8.0], "range": [1.1, 0.9, 0.8], "range_without_RPBE": [1.1, 0.9, 0.8]}}, "from_the_gas": {"about": "Of an ideal gas that is trapped at every collision, and then either leaves or takes this step, on 15 sites a nm².", "collisions_per_site_and_s_at_10_Pa": [15000.0, 13000.0, 12000.0], "log10_chance_per_collision": {"rev-vdW-DF2": [-13.2, -11.2, -9.8], "r²SCAN+rVV10": [-12.3, -10.5, -9.2], "optB88-vdW": [-13.8, -11.7, -10.2], "RPBE": [-20.0, -16.8, -14.6], "range": [7.7, 6.3, 5.4], "range_without_RPBE": [1.5, 1.2, 1.0]}}}, "in_rev-vdW-DF2": {"apart": {"C2H6*": "no bond to the slab", "C2H5*": "C to 1 Al", "H*": "H to 1 Al and 2 Ni"}, "along_the_path": {"before": {"eV_against_the_top_on_the_structures_mesh": -1.3, "parting_C5–H8_Å": 1.1, "bonded": "no bond to the slab"}, "top": {"eV_against_the_top_on_the_structures_mesh": 0.0, "parting_C5–H8_Å": 1.65, "bonded": "C to 1 Ni; H to 1 Ni"}, "after": {"eV_against_the_top_on_the_structures_mesh": -0.4, "parting_C5–H8_Å": 2.55, "bonded": "C to 1 Ni; H to 2 Ni"}}, "at_the_top": {"bonds_to_the_slab_Å": {"C5–Ni(s)": [2.19], "H8–Ni(s)": [1.55]}, "own_bonds_Å": {"C1–H2": 1.1, "C1–H3": 1.1, "C1–H4": 1.1, "C1–C5": 1.52, "C5–H6": 1.1, "C5–H7": 1.1}, "bader_charge_e": -0.24, "bader_charges_e": {"C1": 0.02, "H2": 0.01, "H3": -0.01, "H4": -0.01, "C5": -0.16, "H6": 0.02, "H7": 0.0, "H8": -0.12}, "work_function_eV": {"clean": 4.89, "with_it": 4.44}, "d_band_centre_of_the_bonded_atoms_when_clean_eV": -1.53, "largest_move_of_a_slab_atom_Å": 0.26, "wavenumbers_cm-1": "991i 55 75 117 183 240 311 458 667 887 945 1004 1120 1208 1357 1404 1428 1436 1654 2905 2951 2960 2978 3021", "structure_Å": "C1 0.00 0.00 3.02; H2 -0.05 0.20 4.11; H3 1.06 0.01 2.73; H4 -0.37 -1.03 2.87; C5 -0.82 1.03 2.27; H6 -0.37 2.03 2.35; H7 -1.85 1.09 2.64; H8 -1.39 0.10 1.04; Ni(s) -0.68 1.09 0.08"}}, "notes": ["In RPBE the reactant lies above the free molecule at this structure, so that method's rates here mean little.", "No barrier was sought between the gas and its adsorbed state."], "run_times": ["a search for a fragment's poses with the learned potential PET-MAD (72 atoms): 161 s on 16 vCPUs (AMD EPYC).", "a search for a step's saddles with the learned potential PET-MAD (72 atoms): 934 s on 16 vCPUs (AMD EPYC).", "rev-vdW-DF2 search for a saddle and its ends in our DFT code, with the learned potential PET-MAD choosing the steps, 2 runs (72 atoms): 418 to 705 s each on 16 vCPUs (AMD EPYC).", "rev-vdW-DF2 relaxation of a slab in our DFT code (64 atoms): 23 s on 16 vCPUs (AMD EPYC).", "rev-vdW-DF2 single point on a slab in our DFT code, with a search for lower electronic states, 3 runs (64 to 72 atoms): 12 to 223 s each on 16 vCPUs (AMD EPYC).", "r²SCAN+rVV10 single point on a slab in our DFT code, with a search for lower electronic states, 2 runs (64 to 72 atoms): 68 to 120 s each on 16 vCPUs (AMD EPYC).", "optB88-vdW single point on a slab in our DFT code, with a search for lower electronic states, 2 runs (64 to 72 atoms): 25 to 40 s each on 16 vCPUs (AMD EPYC).", "RPBE single point on a slab in our DFT code, with a search for lower electronic states, 2 runs (64 to 72 atoms): 17 to 29 s each on 16 vCPUs (AMD EPYC).", "searches for saddles and their ends with a learned potential, and not DFT (72 atoms): 11 s on one shared H100.", "rev-vdW-DF2 force constants of an adsorbate by finite differences in our DFT code, 2 runs (72 atoms): 284 to 383 s each on 16 vCPUs (AMD EPYC)."]}